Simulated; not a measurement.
{"material": "amorphous SiO₂/largely crystalline HfO₂ with an oxide layer of 75% Dy and 25% Tl", "family": "dipole layers between amorphous silica and largely crystalline hafnia", "design": {"dopant": "Tl", "codopant": "Dy", "share": 75}, "added_cations_1e14_per_cm2": {"Dy": 5.44, "Tl": 1.81}, "method": "Learned potentials made this structure. NEP89 quenched the two films, and PET-MAD relaxed them, and then, with every mass set to 25 u, melted the middle of the stack at 5000 K, held it at 3200 K for 4.5 ps, cooled it to 1400 K in 9 ps and then to 100 K, and relaxed it. r²SCAN in our DFT code at 500 eV (PAW, Γ point, dipole correction) then relaxed it for up to 12 steps, towards 0.12 eV/Å. Atoms tagged 0 stayed where the potentials put them, and those tagged 2 moved as one body. The undoped stacks' and crystalline oxides' values were calculated beforehand in our DFT code, with the same PAW files. A threshold shift is the vacuum step of a blank, which is the same stack with a layer of HfO₂, less this stack's. The learned potential is poor for open 4f shells, so it melted Y in place of Dy, and only the DFT relaxation tells the two apart. There Dy is trivalent, with its 4f electrons held in the core, so their levels are left out of the gap.", "check_against_measurements": "This method missed its check: for six elements, differences between mean shifts were 0.32 V off, where 0.25 was allowed and predicting no change gives 0.44. That supports a large change's direction, and not its size. The other quantities are unchecked. Measured with Dy alone, in other stacks: about −0.25 V from a 1 nm cap, of which an unknown share reached the interface (Van Elshocht et al., Journal of Vacuum Science and Technology B 27, 209, 2009). No measured shift was compared for Tl.", "limits": "There is no silicon channel, gate metal or fixed charge, and the layer was put at the interface by hand. The potentials have no explicit long-range electrostatics. PET-MAD's energies favour large dipoles more than r²SCAN's do, so it probably exaggerates differences between layers. The slab's free faces can set its gap. The melt's height is fixed by an assumed volume for each oxide, which the added thickness mostly repeats.", "note": "This is one small glass. Its step scatters from glass to glass by 0.6 to 1.2 V, depending on the layer, so only the mean of many is a prediction. A state's shares are as our DFT code divides it among the atoms, and another division would give other shares.", "caution": "Some of these results are doubtful; see the notes after them.", "zero_of_the_shifts": "The blank only adds HfO₂ to HfO₂, which should shift nothing, yet its vacuum step lies 0.26 ± 0.05 V from that of the stack with no layer, for an unknown cause. So the zero of these shifts is unsure by about that much, and those from the blank were mostly more negative than the measured ones.", "threshold_shift_of_all_cells_V": {"mean": -0.504, "standard_error": 0.078, "cells": 124, "mean_from_the_stack_with_no_layer": -0.222}, "r2SCAN": {"vacuum_step_hafnia_less_silica_eV": -0.176, "slab_gap_eV": 3.685, "highest_filled_state_shares": {"Si": 0.01, "O": 0.65, "Hf": 0.0, "Dy": 0.03, "Tl": 0.3}, "lowest_empty_state_shares": {"Si": 0.11, "O": 0.63, "Hf": 0.15, "Dy": 0.1, "Tl": 0.01}, "threshold_shift_V": -1.429, "largest_force_left_eV_per_angstrom": 0.101, "dopants": {"Dy": {"effective_coordination_number": 4.64, "oxygen_bond_angstrom": 2.234, "share_of_its_oxygens_on_Si": 0.57, "share_of_its_oxygens_on_Hf": 0.52}, "Tl": {"effective_coordination_number": 5.48, "oxygen_bond_angstrom": 2.748, "share_of_its_oxygens_on_Si": 0.57, "share_of_its_oxygens_on_Hf": 0.57}}, "Si_O_Si_bridges": 41, "oxygens_on_one_Si": 14, "O_O_bonds": 0}, "structure_from_the_learned_potentials": {"cell_angstrom": [10.5, 10.5, 29.0], "elements": "Si Si O O Si O O Si O Si Si Si O O O O Si Si O O O O Si O O O O O Si O Si O O O O O Si O Si O Si O O O O O O O O O Si O Si Si Si Si O Si O O O O O Si Si O O O O O O Si O Hf O Hf O O O O O O O O O Hf O Hf Hf O O O O O O Hf Hf O Hf Hf O O O O O O Hf Hf O Hf Hf Hf O O Hf O Hf O O Hf O Hf O O Hf Hf O Hf O O O O O O Hf O O O O Hf O Hf O O Dy Dy Tl O Dy Tl O O O O O O O O Dy O Dy Dy", "tags": "011000010001101000101101010110100101011010111000000101110001111011010101222121111121211212211212111121122221112122212222222212112221112211221111111111111111111111", "positions_angstrom": [[4.136, 7.156, 6.204], [9.791, 10.264, 13.061], [7.5, 1.819, 10.571], [8.192, 3.64, 8.522], [0.783, 10.255, 5.856], [3.46, 0.611, 8.888], [5.888, 6.121, 8.422], [2.722, 6.618, 10.684], [10.328, 5.417, 7.8], [1.398, 2.364, 6.349], [1.23, 7.497, 5.775], [6.52, 4.158, 11.879], [9.683, 9.3, 11.722], [1.045, 3.868, 5.925], [3.153, 2.56, 10.394], [9.166, 0.664, 8.721], [3.33, 0.616, 7.28], [4.938, 7.411, 8.819], [5.467, 3.765, 10.698], [4.761, 0.127, 6.741], [5.131, 6.278, 15.058], [6.01, 5.417, 12.71], [5.347, 4.935, 7.4], [3.385, 10.422, 11.387], [4.253, 4.158, 8.309], [9.267, 9.773, 14.521], [7.31, 9.97, 6.956], [1.487, 6.567, 9.635], [8.929, 8.072, 10.884], [4.71, 5.647, 6.084], [8.356, 3.117, 10.027], [0.608, 2.029, 7.73], [0.932, 1.259, 5.22], [1.159, 0.811, 10.059], [3.703, 7.352, 7.762], [3.268, 5.094, 10.652], [5.804, 9.42, 7.025], [6.747, 2.843, 12.875], [9.426, 5.525, 17.315], [8.168, 1.87, 6.575], [0.015, 1.498, 9.15], [9.794, 10.191, 6.452], [0.876, 0.108, 13.297], [6.336, 0.372, 12.6], [9.35, 5.087, 13.849], [0.265, 6.257, 5.331], [1.03, 7.616, 7.404], [5.348, 8.243, 5.957], [2.071, 10.156, 6.874], [5.714, 8.797, 8.528], [7.937, 3.423, 6.948], [9.93, 2.698, 10.094], [8.584, 0.428, 7.199], [2.785, 0.948, 10.304], [4.031, 3.866, 9.95], [9.042, 6.61, 13.466], [6.418, 3.913, 6.772], [10.377, 4.962, 6.238], [2.784, 7.264, 5.347], [4.184, 7.475, 10.25], [9.08, 6.771, 11.836], [7.95, 4.292, 11.072], [7.543, 7.1, 13.983], [0.256, 6.779, 8.569], [7.421, 1.473, 12.174], [7.391, 8.494, 10.713], [2.973, 2.084, 6.651], [9.621, 7.608, 9.414], [0.846, 8.879, 5.004], [10.317, 7.449, 14.076], [8.918, 4.305, 5.993], [5.976, 6.737, 13.727], [3.562, 0.309, 23.932], [10.182, 7.307, 22.468], [6.048, 2.058, 22.168], [8.539, 5.777, 19.942], [6.045, 5.557, 22.175], [4.729, 2.192, 18.244], [4.618, 9.22, 18.029], [7.368, 10.494, 19.598], [5.156, 7.985, 13.081], [7.542, 3.906, 19.991], [0.796, 9.055, 22.176], [10.05, 3.533, 20.358], [0.794, 5.558, 22.181], [10.403, 8.74, 15.841], [2.316, 4.164, 19.65], [2.269, 2.058, 23.56], [4.452, 4.51, 15.896], [8.81, 3.806, 23.937], [8.771, 2.063, 21.972], [4.702, 7.273, 20.418], [7.913, 5.231, 17.802], [3.524, 2.064, 21.976], [9.901, 0.306, 20.272], [10.181, 3.807, 22.465], [3.501, 2.262, 19.801], [0.814, 0.136, 16.396], [0.605, 3.622, 18.71], [8.52, 1.958, 19.84], [6.046, 9.056, 22.173], [7.5, 7.383, 19.553], [7.249, 2.057, 18.256], [3.522, 9.055, 21.979], [3.56, 3.807, 23.934], [8.768, 5.556, 21.98], [2.268, 5.556, 23.565], [3.622, 8.941, 19.751], [3.828, 2.813, 15.076], [8.732, 8.928, 19.78], [2.267, 9.056, 23.563], [0.555, 0.271, 18.409], [8.81, 0.31, 23.927], [8.809, 7.307, 23.938], [7.516, 9.056, 23.561], [9.886, 7.364, 20.456], [10.184, 0.308, 22.46], [6.369, 3.806, 23.986], [3.519, 5.556, 21.978], [7.518, 2.058, 23.557], [3.559, 7.306, 23.933], [4.934, 0.308, 22.462], [6.371, 0.309, 23.986], [1.119, 3.806, 23.992], [3.71, 5.653, 19.699], [7.516, 5.556, 23.563], [1.868, 8.282, 15.452], [6.276, 3.813, 18.35], [1.121, 0.308, 23.986], [1.119, 7.309, 23.996], [6.368, 7.308, 23.989], [2.7, 5.533, 16.118], [4.494, 0.388, 20.193], [9.722, 9.203, 17.944], [4.931, 3.807, 22.461], [8.77, 9.053, 21.978], [10.211, 5.562, 18.759], [2.826, 7.192, 18.712], [0.796, 2.059, 22.173], [4.931, 7.305, 22.462], [6.192, 3.648, 16.315], [5.852, 0.429, 18.237], [4.819, 3.847, 20.254], [1.909, 9.755, 19.362], [1.9, 1.507, 14.914], [5.328, 1.248, 14.637], [8.592, 2.224, 15.829], [9.807, 6.802, 16.446], [5.528, 9.226, 11.395], [0.597, 4.137, 12.027], [6.172, 0.362, 16.324], [1.886, 1.928, 18.61], [2.34, 7.226, 12.084], [9.847, 2.014, 18.291], [10.294, 4.24, 16.745], [1.093, 3.336, 14.28], [3.558, 0.099, 14.36], [8.908, 1.134, 12.714], [0.77, 5.328, 15.005], [4.697, 5.193, 17.929], [3.506, 7.532, 16.685], [2.467, 9.056, 13.289]]}, "structure_after_r2SCAN": {"cell_angstrom": [10.5, 10.5, 29.0], "elements": "Si Si O O Si O O Si O Si Si Si O O O O Si Si O O O O Si O O O O O Si O Si O O O O O Si O Si O Si O O O O O O O O O Si O Si Si Si Si O Si O O O O O Si Si O O O O O O Si O Hf O Hf O O O O O O O O O Hf O Hf Hf O O O O O O Hf Hf O Hf Hf O O O O O O Hf Hf O Hf Hf Hf O O Hf O Hf O O Hf O Hf O O Hf Hf O Hf O O O O O O Hf O O O O Hf O Hf O O Dy Dy Tl O Dy Tl O O O O O O O O Dy O Dy Dy", "tags": "011000010001101000101101010110100101011010111000000101110001111011010101222121111121211212211212111121122221112122212222222212112221112211221111111111111111111111", "positions_angstrom": [[4.136, 7.156, 6.204], [9.811, 10.33, 12.906], [7.45, 1.857, 10.505], [8.192, 3.64, 8.522], [0.783, 10.255, 5.856], [3.46, 0.611, 8.888], [5.888, 6.121, 8.422], [2.732, 6.642, 10.688], [10.328, 5.417, 7.8], [1.398, 2.364, 6.349], [1.23, 7.497, 5.775], [6.555, 4.224, 11.841], [9.697, 9.375, 11.565], [1.045, 3.868, 5.925], [3.18, 2.57, 10.394], [9.166, 0.664, 8.721], [3.33, 0.616, 7.28], [4.938, 7.411, 8.819], [5.479, 3.832, 10.683], [4.761, 0.127, 6.741], [5.244, 6.398, 14.97], [6.071, 5.504, 12.652], [5.347, 4.935, 7.4], [3.39, 10.428, 11.343], [4.253, 4.158, 8.309], [9.291, 9.824, 14.353], [7.31, 9.97, 6.956], [1.484, 6.632, 9.648], [8.911, 8.152, 10.769], [4.71, 5.647, 6.084], [8.36, 3.128, 10.015], [0.608, 2.029, 7.73], [0.932, 1.259, 5.22], [1.165, 0.817, 10.04], [3.703, 7.352, 7.762], [3.258, 5.115, 10.612], [5.804, 9.42, 7.025], [6.767, 2.901, 12.823], [9.598, 5.484, 16.984], [8.168, 1.87, 6.575], [0.011, 1.495, 9.146], [9.794, 10.191, 6.452], [0.892, 0.202, 13.11], [6.317, 0.441, 12.539], [9.411, 5.191, 13.727], [0.265, 6.257, 5.331], [1.03, 7.616, 7.404], [5.348, 8.243, 5.957], [2.071, 10.156, 6.874], [5.714, 8.797, 8.528], [7.937, 3.423, 6.948], [9.923, 2.686, 10.083], [8.584, 0.428, 7.199], [2.781, 0.971, 10.29], [4.04, 3.885, 9.949], [9.09, 6.705, 13.334], [6.418, 3.913, 6.772], [10.377, 4.962, 6.238], [2.784, 7.264, 5.347], [4.175, 7.499, 10.24], [9.037, 6.843, 11.704], [7.98, 4.326, 11.036], [7.619, 7.223, 13.892], [0.256, 6.779, 8.569], [7.407, 1.524, 12.11], [7.384, 8.599, 10.601], [2.973, 2.084, 6.651], [9.601, 7.65, 9.32], [0.846, 8.879, 5.004], [10.394, 7.563, 13.838], [8.918, 4.305, 5.993], [6.062, 6.852, 13.634], [3.739, 0.281, 23.627], [10.359, 7.278, 22.164], [6.225, 2.029, 21.863], [8.72, 5.747, 19.638], [6.222, 5.528, 21.871], [4.889, 2.137, 17.961], [4.777, 9.185, 17.76], [7.557, 10.467, 19.33], [5.219, 8.066, 12.973], [7.706, 3.885, 19.685], [0.973, 9.027, 21.871], [10.23, 3.53, 20.058], [0.971, 5.529, 21.877], [10.477, 8.798, 15.64], [2.49, 4.132, 19.349], [2.446, 2.03, 23.255], [4.556, 4.563, 15.691], [8.987, 3.778, 23.632], [8.948, 2.034, 21.668], [4.892, 7.241, 20.116], [8.089, 5.13, 17.445], [3.701, 2.036, 21.671], [10.094, 0.292, 19.966], [10.358, 3.779, 22.16], [3.666, 2.238, 19.504], [0.909, 0.182, 16.108], [0.78, 3.62, 18.406], [8.7, 1.942, 19.549], [6.223, 9.028, 21.868], [7.693, 7.348, 19.197], [7.41, 2.015, 17.978], [3.699, 9.027, 21.675], [3.737, 3.778, 23.63], [8.945, 5.528, 21.675], [2.445, 5.527, 23.26], [3.782, 8.906, 19.479], [3.822, 2.879, 14.95], [8.904, 8.89, 19.498], [2.444, 9.027, 23.259], [0.725, 0.284, 18.127], [8.987, 0.281, 23.622], [8.986, 7.278, 23.634], [7.694, 9.027, 23.256], [10.063, 7.33, 20.145], [10.362, 0.279, 22.155], [6.546, 3.777, 23.681], [3.696, 5.528, 21.674], [7.696, 2.03, 23.252], [3.736, 7.278, 23.628], [5.111, 0.279, 22.157], [6.548, 0.28, 23.681], [1.296, 3.777, 23.687], [3.874, 5.625, 19.431], [7.694, 5.527, 23.258], [1.954, 8.297, 15.252], [6.44, 3.757, 18.056], [1.298, 0.28, 23.682], [1.296, 7.281, 23.691], [6.546, 7.279, 23.684], [2.826, 5.582, 15.909], [4.671, 0.353, 19.904], [9.876, 9.207, 17.665], [5.108, 3.778, 22.156], [8.948, 9.025, 21.673], [10.36, 5.535, 18.444], [2.994, 7.161, 18.454], [0.974, 2.03, 21.868], [5.108, 7.276, 22.158], [6.261, 3.549, 15.991], [6.014, 0.379, 17.999], [4.99, 3.806, 19.957], [2.093, 9.737, 19.019], [1.934, 1.657, 14.671], [5.367, 1.359, 14.565], [8.676, 2.269, 15.591], [9.946, 6.813, 16.183], [5.526, 9.324, 11.316], [0.514, 4.344, 11.794], [6.329, 0.32, 16.091], [2.05, 1.918, 18.301], [2.377, 7.192, 12.117], [10.007, 2.031, 17.988], [10.548, 4.258, 16.408], [1.3, 3.534, 13.882], [3.574, 0.214, 14.229], [8.911, 1.192, 12.579], [0.967, 5.493, 14.714], [4.862, 5.14, 17.672], [3.65, 7.595, 16.435], [2.475, 9.149, 13.188]]}, "notes_on_the_results": {"known_limit": "Where our DFT code holds a lanthanide's 4f shell in the core, it uses pslibrary's PAW files with an added f projector. That projector was set by agreement with VASP, so a repeat in VASP isn't wholly independent. "}, "run_times": ["melt and quench of 2 cells with the learned potential PET-MAD, 64 runs (162 atoms): 2,609 to 7,715 s each on 4 vCPUs (AMD EPYC, Intel Xeon).", "r²SCAN relaxation in our DFT code, 124 runs (162 atoms): 99 to 851 s each on 16 vCPUs (AMD EPYC, Intel Xeon).", "HSE06 single point in our DFT code, 4 runs (162 atoms): 441 to 795 s each on 16 vCPUs (AMD EPYC, Intel Xeon)."]}